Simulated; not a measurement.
{"formula": "Zr3Rh2CuAl3", "space_group": "P-62m", "property": "electric field gradients and quadrupole couplings", "method": {"name": "r²SCAN", "program": "dft", "known_error": "In our tests on 74 crystals, 83 quadrupole couplings of various elements lay typically 10% from the measured ones, and within 25% four times in five, though small ones can be far off."}, "notes": ["The gradients are for atoms at rest. Vzz is the tensor's principal value of largest size. A coupling is the size of eQVzz/h, for the isotope's tabulated quadrupole moment Q (Stone, IAEA, INDC(NDS)-0833, 2021)."], "caution": "Some of these results are doubtful; see the notes after them.", "structure": {"cell": {"a": 7.163, "c": 3.434}, "sites": [["Zr", "3f", 0.4057, 0, 0], ["Rh", "2d", "1/3", "2/3", 0.5], ["Cu", "1a", 0, 0, 0], ["Al", "3g", 0.7478, 0, 0.5]], "relaxed_in": "r²SCAN", "starting_structure": "a calculated one from the Open Quantum Materials Database"}, "values": {"sites": {"Zr": {"Vzz_1e21_V_per_m2": 5.72, "asymmetry": 0.09, "isotope": "91Zr", "quadrupole_coupling_size_MHz": 24.4, "highest_NQR_line_MHz": 7.29}, "Rh": {"Vzz_1e21_V_per_m2": 17.6, "asymmetry": 0.0}, "Cu": {"Vzz_1e21_V_per_m2": 3.69, "asymmetry": 0.0, "Vzz_axis": "along c", "isotope": "63Cu", "quadrupole_coupling_size_MHz": 19.6, "highest_NQR_line_MHz": 9.82}, "Al": {"Vzz_1e21_V_per_m2": 1.53, "asymmetry": 0.94, "isotope": "27Al", "quadrupole_coupling_size_MHz": 5.42, "highest_NQR_line_MHz": 1.45}}}, "ground_state": {"method": "r²SCAN", "program": "dft", "energy_above_hull_meV_per_atom": 7, "magnetic_order": "none"}, "notes_on_the_results": {"notes": ["By Löwdin's projections, Cu's d orbitals hold 9.67 electrons, and dxy + dx²−y² − (dxz + dyz)/2 − dz² is −0.01, with z along the axis of Vzz. These counts move charge from anions to cations, so they compare only between sites with like neighbours, and to about 0.03 electron. A positive imbalance makes Vzz more positive, but uneven p orbitals, which aren't counted, often outweigh it.", "At Zr, Rh and Al, a coarser mesh of k-points may change the gradient by up to a quarter, or by 0.04 × 10²¹ V/m² where it is small.", "Where the asymmetry is near 1, Vzz's sign and axis say little."]}, "run_times": {"this_property": ["r²SCAN single point with electric field gradients (9 atoms, 3,456 k-points): 22 s on 16 vCPUs (AMD EPYC).", "r²SCAN single point with electric field gradients (9 atoms, 1,539 k-points): 32 s on 4 vCPUs (AMD EPYC).", "r²SCAN single point (9 atoms, 686 k-points): 24 s on 4 vCPUs (AMD EPYC).", "Together these used 9.6 vCPU-minutes."]}}